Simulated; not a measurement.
{"series": "A molecule breaks one of a surface atom's bonds (the etchant: H₂O; the proton's relay: none; the surface: Si(111), with one H on each top Si atom; the site: 1; the bond: to *Si (a back bond); the atom's bonds to the solid: 3)", "what_changes": "the atom's end groups", "about": "These values are gathered from the members' own records, and the series may have further members that aren't given here. A pair of members is compared in the methods that have both. The methods disagree on it if two put it in opposite orders, each by more than any stated margin, and it's otherwise too close to tell if one is within that margin. Signs are counted likewise. A percentage is null where the mean size is within the margin. Agreement between methods doesn't show that they're right.", "quantities": [{"quantity": "the barrier from the lowest earlier minimum on the surface to the saddle, in eV", "methods_and_checks": [{"for": ["(CH₃)", "(NH₂)", "(OCH₃)", "(OH)", "Cl"], "about": "Plane-wave PAW DFT on slabs in VASP 6.6.1, with no zero-point terms. A learned potential proposed the structures, r²SCAN+rVV10 converged them, and any other method is a single point on those. Where 17 saddles from the same search were set against experiments, mostly for small molecules on silicon and metals, r²SCAN+rVV10's energy from the gas was off by 0.38 eV on average (70% of their mean size), and too low in 16. Against seven measured activation energies of eliminations from silanes, halodisilanes and germanes in the gas, r²SCAN+rVV10 with zero-point terms was off by 0.18 eV on average (8%), and missed our mark on the changes between like reactions (0.28 eV off, or about 100% of their mean size). On those molecules ωB97M-V (7%) and CCSD(T) (5%) met our marks. The highest step of one atom's removal didn't predict the measured activation energies of eight whole etches of Si and SiO₂, and missed our mark. Three of those, all by halogens or their atoms, had a stage for which no path to a stable product was found, and the other five were off by 0.8 eV on average (about 80%). These checks, and any counts of repeated searches, are from calculations in our DFT code, another code. The quickest 26 of 28 steps that were searched afresh in both codes had the same sort of outcome, though in one a search found only a part of the path. Their r²SCAN+rVV10 barriers and other energies differed by a mean 0.018 eV (under 2%), and by at most 0.05 eV but for two reaction energies (0.13 and 0.28 eV), whose searches probably found different products. The other 2 weren't compared. RPBE has no dispersion term, so can put a state that dispersion binds, as it does a large adsorbed molecule, far too high. The methods' agreement is therefore also counted without it. A value “on a cluster” is a hybrid's on the slab, corrected to the named method on a cluster that is cut from it, and so isn't independent of that hybrid's."}, {"for": ["Br"], "about": "Plane-wave PAW DFT on slabs in VASP 6.6.1, with no zero-point terms. A learned potential proposed the structures, r²SCAN+rVV10 converged them, and any other method is a single point on those. Where 17 saddles from the same search were set against experiments, mostly for small molecules on silicon and metals, r²SCAN+rVV10's energy from the gas was off by 0.38 eV on average (70% of their mean size), and too low in 16. Against seven measured activation energies of eliminations from silanes, halodisilanes and germanes in the gas, r²SCAN+rVV10 with zero-point terms was off by 0.18 eV on average (8%), and missed our mark on the changes between like reactions (0.28 eV off, or about 100% of their mean size). On those molecules ωB97M-V (7%) and CCSD(T) (5%) met our marks. The highest step of one atom's removal didn't predict the measured activation energies of eight whole etches of Si and SiO₂, and missed our mark. Three of those, all by halogens or their atoms, had a stage for which no path to a stable product was found, and the other five were off by 0.8 eV on average (about 80%). These checks, and any counts of repeated searches, are from calculations in our DFT code, another code. The quickest 26 of 28 steps that were searched afresh in both codes had the same sort of outcome, though in one a search found only a part of the path. Their r²SCAN+rVV10 barriers and other energies differed by a mean 0.018 eV (under 2%), and by at most 0.05 eV but for two reaction energies (0.13 and 0.28 eV), whose searches probably found different products. The other 2 weren't compared. RPBE has no dispersion term, so can put a state that dispersion binds, as it does a large adsorbed molecule, far too high. The methods' agreement is therefore also counted without it."}], "members": [{"member": "(CH₃)", "r²SCAN+rVV10": 2.05, "CCSD(T) on a cluster": 2.31, "HSE06-D3(BJ)": 2.17, "rev-vdW-DF2": 2.02, "RPBE": 2.4, "ωB97M-V on a cluster": 2.16}, {"member": "(NH₂)", "r²SCAN+rVV10": 1.91, "CCSD(T) on a cluster": 2.16, "HSE06-D3(BJ)": 2.04, "rev-vdW-DF2": 1.9, "RPBE": 2.24, "ωB97M-V on a cluster": 2.02}, {"member": "(OCH₃)", "r²SCAN+rVV10": 1.87, "CCSD(T) on a cluster": 2.16, "HSE06-D3(BJ)": 2.02, "rev-vdW-DF2": 1.85, "RPBE": 2.15, "ωB97M-V on a cluster": 2.02}, {"member": "(OH)", "r²SCAN+rVV10": 1.95, "CCSD(T) on a cluster": 2.18, "HSE06-D3(BJ)": 2.07, "rev-vdW-DF2": 1.94, "RPBE": 2.21, "ωB97M-V on a cluster": 2.05}, {"member": "Br", "note": "No path was found."}, {"member": "Cl", "r²SCAN+rVV10": 1.97, "CCSD(T) on a cluster": 2.28, "HSE06-D3(BJ)": 2.13, "rev-vdW-DF2": 1.93, "RPBE": 2.31, "ωB97M-V on a cluster": 2.16}], "agreement": {"margin": 0.03, "all methods but CCSD(T) on a cluster and RPBE and ωB97M-V on a cluster": {"on_each_member's_sign": {"agree": 5, "disagree": 0}, "on_each_pair's_order": {"agree": 6, "disagree": 0, "too_close_to_tell": 4}}, "all methods": {"on_each_member's_sign": {"agree": 5, "disagree": 0}, "on_each_pair's_order": {"agree": 4, "disagree": 0, "too_close_to_tell": 6}}, "HSE06-D3(BJ) against r²SCAN+rVV10": {"on_each_member's_sign": {"agree": 5, "disagree": 0}, "on_each_pair's_order": {"agree": 7, "disagree": 0, "too_close_to_tell": 3}, "mean_difference": 0.136, "mean_absolute_difference_as_percent_of_the_mean_size": 7.0, "mean_absolute_difference_in_changes_between_members_as_percent_of_their_mean_size": 26.2}, "rev-vdW-DF2 against r²SCAN+rVV10": {"on_each_member's_sign": {"agree": 5, "disagree": 0}, "on_each_pair's_order": {"agree": 8, "disagree": 0, "too_close_to_tell": 2}, "mean_difference": -0.022, "mean_absolute_difference_as_percent_of_the_mean_size": 1.1, "mean_absolute_difference_in_changes_between_members_as_percent_of_their_mean_size": 19.0}, "CCSD(T) on a cluster against r²SCAN+rVV10": {"on_each_member's_sign": {"agree": 5, "disagree": 0}, "on_each_pair's_order": {"agree": 5, "disagree": 0, "too_close_to_tell": 5}, "mean_difference": 0.268, "mean_absolute_difference_as_percent_of_the_mean_size": 13.7, "mean_absolute_difference_in_changes_between_members_as_percent_of_their_mean_size": 47.6}, "RPBE against r²SCAN+rVV10": {"on_each_member's_sign": {"agree": 5, "disagree": 0}, "on_each_pair's_order": {"agree": 8, "disagree": 0, "too_close_to_tell": 2}, "mean_difference": 0.312, "mean_absolute_difference_as_percent_of_the_mean_size": 16.0, "mean_absolute_difference_in_changes_between_members_as_percent_of_their_mean_size": 57.1}, "ωB97M-V on a cluster against r²SCAN+rVV10": {"on_each_member's_sign": {"agree": 5, "disagree": 0}, "on_each_pair's_order": {"agree": 5, "disagree": 0, "too_close_to_tell": 5}, "mean_difference": 0.132, "mean_absolute_difference_as_percent_of_the_mean_size": 6.8, "mean_absolute_difference_in_changes_between_members_as_percent_of_their_mean_size": 52.4}}}, {"quantity": "the largest rise on the whole way from the reactants to the products, any desorption included, in eV", "methods_and_checks": [{"for": ["(CH₃)", "(NH₂)", "(OCH₃)", "(OH)", "Cl"], "about": "Plane-wave PAW DFT on slabs in VASP 6.6.1, with no zero-point terms. A learned potential proposed the structures, r²SCAN+rVV10 converged them, and any other method is a single point on those. Where 17 saddles from the same search were set against experiments, mostly for small molecules on silicon and metals, r²SCAN+rVV10's energy from the gas was off by 0.38 eV on average (70% of their mean size), and too low in 16. Against seven measured activation energies of eliminations from silanes, halodisilanes and germanes in the gas, r²SCAN+rVV10 with zero-point terms was off by 0.18 eV on average (8%), and missed our mark on the changes between like reactions (0.28 eV off, or about 100% of their mean size). On those molecules ωB97M-V (7%) and CCSD(T) (5%) met our marks. The highest step of one atom's removal didn't predict the measured activation energies of eight whole etches of Si and SiO₂, and missed our mark. Three of those, all by halogens or their atoms, had a stage for which no path to a stable product was found, and the other five were off by 0.8 eV on average (about 80%). These checks, and any counts of repeated searches, are from calculations in our DFT code, another code. The quickest 26 of 28 steps that were searched afresh in both codes had the same sort of outcome, though in one a search found only a part of the path. Their r²SCAN+rVV10 barriers and other energies differed by a mean 0.018 eV (under 2%), and by at most 0.05 eV but for two reaction energies (0.13 and 0.28 eV), whose searches probably found different products. The other 2 weren't compared. RPBE has no dispersion term, so can put a state that dispersion binds, as it does a large adsorbed molecule, far too high. The methods' agreement is therefore also counted without it. A value “on a cluster” is a hybrid's on the slab, corrected to the named method on a cluster that is cut from it, and so isn't independent of that hybrid's."}, {"for": ["Br"], "about": "Plane-wave PAW DFT on slabs in VASP 6.6.1, with no zero-point terms. A learned potential proposed the structures, r²SCAN+rVV10 converged them, and any other method is a single point on those. Where 17 saddles from the same search were set against experiments, mostly for small molecules on silicon and metals, r²SCAN+rVV10's energy from the gas was off by 0.38 eV on average (70% of their mean size), and too low in 16. Against seven measured activation energies of eliminations from silanes, halodisilanes and germanes in the gas, r²SCAN+rVV10 with zero-point terms was off by 0.18 eV on average (8%), and missed our mark on the changes between like reactions (0.28 eV off, or about 100% of their mean size). On those molecules ωB97M-V (7%) and CCSD(T) (5%) met our marks. The highest step of one atom's removal didn't predict the measured activation energies of eight whole etches of Si and SiO₂, and missed our mark. Three of those, all by halogens or their atoms, had a stage for which no path to a stable product was found, and the other five were off by 0.8 eV on average (about 80%). These checks, and any counts of repeated searches, are from calculations in our DFT code, another code. The quickest 26 of 28 steps that were searched afresh in both codes had the same sort of outcome, though in one a search found only a part of the path. Their r²SCAN+rVV10 barriers and other energies differed by a mean 0.018 eV (under 2%), and by at most 0.05 eV but for two reaction energies (0.13 and 0.28 eV), whose searches probably found different products. The other 2 weren't compared. RPBE has no dispersion term, so can put a state that dispersion binds, as it does a large adsorbed molecule, far too high. The methods' agreement is therefore also counted without it."}], "members": [{"member": "(CH₃)", "r²SCAN+rVV10": 2.05, "CCSD(T) on a cluster": 2.31, "HSE06-D3(BJ)": 2.17, "rev-vdW-DF2": 2.02, "RPBE": 2.4, "ωB97M-V on a cluster": 2.16}, {"member": "(NH₂)", "r²SCAN+rVV10": 1.91, "CCSD(T) on a cluster": 2.16, "HSE06-D3(BJ)": 2.04, "rev-vdW-DF2": 1.9, "RPBE": 2.24, "ωB97M-V on a cluster": 2.02}, {"member": "(OCH₃)", "r²SCAN+rVV10": 1.87, "CCSD(T) on a cluster": 2.16, "HSE06-D3(BJ)": 2.02, "rev-vdW-DF2": 1.85, "RPBE": 2.15, "ωB97M-V on a cluster": 2.02}, {"member": "(OH)", "r²SCAN+rVV10": 1.95, "CCSD(T) on a cluster": 2.18, "HSE06-D3(BJ)": 2.07, "rev-vdW-DF2": 1.94, "RPBE": 2.21, "ωB97M-V on a cluster": 2.05}, {"member": "Br", "note": "No path was found."}, {"member": "Cl", "r²SCAN+rVV10": 1.97, "CCSD(T) on a cluster": 2.28, "HSE06-D3(BJ)": 2.13, "rev-vdW-DF2": 1.93, "RPBE": 2.31, "ωB97M-V on a cluster": 2.16}], "agreement": {"margin": 0.03, "all methods but CCSD(T) on a cluster and RPBE and ωB97M-V on a cluster": {"on_each_member's_sign": {"agree": 5, "disagree": 0}, "on_each_pair's_order": {"agree": 6, "disagree": 0, "too_close_to_tell": 4}}, "all methods": {"on_each_member's_sign": {"agree": 5, "disagree": 0}, "on_each_pair's_order": {"agree": 4, "disagree": 0, "too_close_to_tell": 6}}, "HSE06-D3(BJ) against r²SCAN+rVV10": {"on_each_member's_sign": {"agree": 5, "disagree": 0}, "on_each_pair's_order": {"agree": 7, "disagree": 0, "too_close_to_tell": 3}, "mean_difference": 0.136, "mean_absolute_difference_as_percent_of_the_mean_size": 7.0, "mean_absolute_difference_in_changes_between_members_as_percent_of_their_mean_size": 26.2}, "rev-vdW-DF2 against r²SCAN+rVV10": {"on_each_member's_sign": {"agree": 5, "disagree": 0}, "on_each_pair's_order": {"agree": 8, "disagree": 0, "too_close_to_tell": 2}, "mean_difference": -0.022, "mean_absolute_difference_as_percent_of_the_mean_size": 1.1, "mean_absolute_difference_in_changes_between_members_as_percent_of_their_mean_size": 19.0}, "CCSD(T) on a cluster against r²SCAN+rVV10": {"on_each_member's_sign": {"agree": 5, "disagree": 0}, "on_each_pair's_order": {"agree": 5, "disagree": 0, "too_close_to_tell": 5}, "mean_difference": 0.268, "mean_absolute_difference_as_percent_of_the_mean_size": 13.7, "mean_absolute_difference_in_changes_between_members_as_percent_of_their_mean_size": 47.6}, "RPBE against r²SCAN+rVV10": {"on_each_member's_sign": {"agree": 5, "disagree": 0}, "on_each_pair's_order": {"agree": 8, "disagree": 0, "too_close_to_tell": 2}, "mean_difference": 0.312, "mean_absolute_difference_as_percent_of_the_mean_size": 16.0, "mean_absolute_difference_in_changes_between_members_as_percent_of_their_mean_size": 57.1}, "ωB97M-V on a cluster against r²SCAN+rVV10": {"on_each_member's_sign": {"agree": 5, "disagree": 0}, "on_each_pair's_order": {"agree": 5, "disagree": 0, "too_close_to_tell": 5}, "mean_difference": 0.132, "mean_absolute_difference_as_percent_of_the_mean_size": 6.8, "mean_absolute_difference_in_changes_between_members_as_percent_of_their_mean_size": 52.4}}}, {"quantity": "the saddle's energy from the gas, in eV", "methods_and_checks": [{"for": ["(CH₃)", "(NH₂)", "(OCH₃)", "(OH)", "Cl"], "about": "Plane-wave PAW DFT on slabs in VASP 6.6.1, with no zero-point terms. A learned potential proposed the structures, r²SCAN+rVV10 converged them, and any other method is a single point on those. Where 17 saddles from the same search were set against experiments, mostly for small molecules on silicon and metals, r²SCAN+rVV10's energy from the gas was off by 0.38 eV on average (70% of their mean size), and too low in 16. Against seven measured activation energies of eliminations from silanes, halodisilanes and germanes in the gas, r²SCAN+rVV10 with zero-point terms was off by 0.18 eV on average (8%), and missed our mark on the changes between like reactions (0.28 eV off, or about 100% of their mean size). On those molecules ωB97M-V (7%) and CCSD(T) (5%) met our marks. The highest step of one atom's removal didn't predict the measured activation energies of eight whole etches of Si and SiO₂, and missed our mark. Three of those, all by halogens or their atoms, had a stage for which no path to a stable product was found, and the other five were off by 0.8 eV on average (about 80%). These checks, and any counts of repeated searches, are from calculations in our DFT code, another code. The quickest 26 of 28 steps that were searched afresh in both codes had the same sort of outcome, though in one a search found only a part of the path. Their r²SCAN+rVV10 barriers and other energies differed by a mean 0.018 eV (under 2%), and by at most 0.05 eV but for two reaction energies (0.13 and 0.28 eV), whose searches probably found different products. The other 2 weren't compared. RPBE has no dispersion term, so can put a state that dispersion binds, as it does a large adsorbed molecule, far too high. The methods' agreement is therefore also counted without it. A value “on a cluster” is a hybrid's on the slab, corrected to the named method on a cluster that is cut from it, and so isn't independent of that hybrid's."}, {"for": ["Br"], "about": "Plane-wave PAW DFT on slabs in VASP 6.6.1, with no zero-point terms. A learned potential proposed the structures, r²SCAN+rVV10 converged them, and any other method is a single point on those. Where 17 saddles from the same search were set against experiments, mostly for small molecules on silicon and metals, r²SCAN+rVV10's energy from the gas was off by 0.38 eV on average (70% of their mean size), and too low in 16. Against seven measured activation energies of eliminations from silanes, halodisilanes and germanes in the gas, r²SCAN+rVV10 with zero-point terms was off by 0.18 eV on average (8%), and missed our mark on the changes between like reactions (0.28 eV off, or about 100% of their mean size). On those molecules ωB97M-V (7%) and CCSD(T) (5%) met our marks. The highest step of one atom's removal didn't predict the measured activation energies of eight whole etches of Si and SiO₂, and missed our mark. Three of those, all by halogens or their atoms, had a stage for which no path to a stable product was found, and the other five were off by 0.8 eV on average (about 80%). These checks, and any counts of repeated searches, are from calculations in our DFT code, another code. The quickest 26 of 28 steps that were searched afresh in both codes had the same sort of outcome, though in one a search found only a part of the path. Their r²SCAN+rVV10 barriers and other energies differed by a mean 0.018 eV (under 2%), and by at most 0.05 eV but for two reaction energies (0.13 and 0.28 eV), whose searches probably found different products. The other 2 weren't compared. RPBE has no dispersion term, so can put a state that dispersion binds, as it does a large adsorbed molecule, far too high. The methods' agreement is therefore also counted without it."}], "members": [{"member": "(CH₃)", "r²SCAN+rVV10": 1.92, "CCSD(T) on a cluster": 2.21, "HSE06-D3(BJ)": 2.04, "rev-vdW-DF2": 1.9, "RPBE": 2.43, "ωB97M-V on a cluster": 2.05}, {"member": "(NH₂)", "r²SCAN+rVV10": 1.63, "CCSD(T) on a cluster": 1.91, "HSE06-D3(BJ)": 1.75, "rev-vdW-DF2": 1.62, "RPBE": 2.16, "ωB97M-V on a cluster": 1.77}, {"member": "(OCH₃)", "r²SCAN+rVV10": 1.59, "CCSD(T) on a cluster": 1.91, "HSE06-D3(BJ)": 1.75, "rev-vdW-DF2": 1.58, "RPBE": 2.12, "ωB97M-V on a cluster": 1.77}, {"member": "(OH)", "r²SCAN+rVV10": 1.49, "CCSD(T) on a cluster": 1.79, "HSE06-D3(BJ)": 1.62, "rev-vdW-DF2": 1.5, "RPBE": 2.04, "ωB97M-V on a cluster": 1.64}, {"member": "Br", "note": "No path was found."}, {"member": "Cl", "r²SCAN+rVV10": 1.81, "CCSD(T) on a cluster": 2.14, "HSE06-D3(BJ)": 1.97, "rev-vdW-DF2": 1.78, "RPBE": 2.33, "ωB97M-V on a cluster": 2.01}], "agreement": {"margin": 0.03, "all methods but CCSD(T) on a cluster and RPBE and ωB97M-V on a cluster": {"on_each_member's_sign": {"agree": 5, "disagree": 0}, "on_each_pair's_order": {"agree": 9, "disagree": 0, "too_close_to_tell": 1}}, "all methods": {"on_each_member's_sign": {"agree": 5, "disagree": 0}, "on_each_pair's_order": {"agree": 9, "disagree": 0, "too_close_to_tell": 1}}, "HSE06-D3(BJ) against r²SCAN+rVV10": {"on_each_member's_sign": {"agree": 5, "disagree": 0}, "on_each_pair's_order": {"agree": 9, "disagree": 0, "too_close_to_tell": 1}, "mean_difference": 0.138, "mean_absolute_difference_as_percent_of_the_mean_size": 8.2, "mean_absolute_difference_in_changes_between_members_as_percent_of_their_mean_size": 11.1}, "rev-vdW-DF2 against r²SCAN+rVV10": {"on_each_member's_sign": {"agree": 5, "disagree": 0}, "on_each_pair's_order": {"agree": 10, "disagree": 0}, "mean_difference": -0.012, "mean_absolute_difference_as_percent_of_the_mean_size": 0.9, "mean_absolute_difference_in_changes_between_members_as_percent_of_their_mean_size": 8.3}, "CCSD(T) on a cluster against r²SCAN+rVV10": {"on_each_member's_sign": {"agree": 5, "disagree": 0}, "on_each_pair's_order": {"agree": 9, "disagree": 0, "too_close_to_tell": 1}, "mean_difference": 0.304, "mean_absolute_difference_as_percent_of_the_mean_size": 18.0, "mean_absolute_difference_in_changes_between_members_as_percent_of_their_mean_size": 12.0}, "RPBE against r²SCAN+rVV10": {"on_each_member's_sign": {"agree": 5, "disagree": 0}, "on_each_pair's_order": {"agree": 10, "disagree": 0}, "mean_difference": 0.528, "mean_absolute_difference_as_percent_of_the_mean_size": 31.3, "mean_absolute_difference_in_changes_between_members_as_percent_of_their_mean_size": 8.3}, "ωB97M-V on a cluster against r²SCAN+rVV10": {"on_each_member's_sign": {"agree": 5, "disagree": 0}, "on_each_pair's_order": {"agree": 9, "disagree": 0, "too_close_to_tell": 1}, "mean_difference": 0.16, "mean_absolute_difference_as_percent_of_the_mean_size": 9.5, "mean_absolute_difference_in_changes_between_members_as_percent_of_their_mean_size": 16.7}}}, {"quantity": "the adsorption energy, in eV", "methods_and_checks": [{"for": ["(CH₃)", "(NH₂)", "(OCH₃)", "(OH)", "Cl"], "about": "Plane-wave PAW DFT on slabs in VASP 6.6.1, with no zero-point terms. A learned potential proposed the structures, r²SCAN+rVV10 converged them, and any other method is a single point on those. Where 17 saddles from the same search were set against experiments, mostly for small molecules on silicon and metals, r²SCAN+rVV10's energy from the gas was off by 0.38 eV on average (70% of their mean size), and too low in 16. Against seven measured activation energies of eliminations from silanes, halodisilanes and germanes in the gas, r²SCAN+rVV10 with zero-point terms was off by 0.18 eV on average (8%), and missed our mark on the changes between like reactions (0.28 eV off, or about 100% of their mean size). On those molecules ωB97M-V (7%) and CCSD(T) (5%) met our marks. The highest step of one atom's removal didn't predict the measured activation energies of eight whole etches of Si and SiO₂, and missed our mark. Three of those, all by halogens or their atoms, had a stage for which no path to a stable product was found, and the other five were off by 0.8 eV on average (about 80%). These checks, and any counts of repeated searches, are from calculations in our DFT code, another code. The quickest 26 of 28 steps that were searched afresh in both codes had the same sort of outcome, though in one a search found only a part of the path. Their r²SCAN+rVV10 barriers and other energies differed by a mean 0.018 eV (under 2%), and by at most 0.05 eV but for two reaction energies (0.13 and 0.28 eV), whose searches probably found different products. The other 2 weren't compared. RPBE has no dispersion term, so can put a state that dispersion binds, as it does a large adsorbed molecule, far too high. The methods' agreement is therefore also counted without it. A value “on a cluster” is a hybrid's on the slab, corrected to the named method on a cluster that is cut from it, and so isn't independent of that hybrid's."}, {"for": ["Br"], "about": "Plane-wave PAW DFT on slabs in VASP 6.6.1, with no zero-point terms. A learned potential proposed the structures, r²SCAN+rVV10 converged them, and any other method is a single point on those. Where 17 saddles from the same search were set against experiments, mostly for small molecules on silicon and metals, r²SCAN+rVV10's energy from the gas was off by 0.38 eV on average (70% of their mean size), and too low in 16. Against seven measured activation energies of eliminations from silanes, halodisilanes and germanes in the gas, r²SCAN+rVV10 with zero-point terms was off by 0.18 eV on average (8%), and missed our mark on the changes between like reactions (0.28 eV off, or about 100% of their mean size). On those molecules ωB97M-V (7%) and CCSD(T) (5%) met our marks. The highest step of one atom's removal didn't predict the measured activation energies of eight whole etches of Si and SiO₂, and missed our mark. Three of those, all by halogens or their atoms, had a stage for which no path to a stable product was found, and the other five were off by 0.8 eV on average (about 80%). These checks, and any counts of repeated searches, are from calculations in our DFT code, another code. The quickest 26 of 28 steps that were searched afresh in both codes had the same sort of outcome, though in one a search found only a part of the path. Their r²SCAN+rVV10 barriers and other energies differed by a mean 0.018 eV (under 2%), and by at most 0.05 eV but for two reaction energies (0.13 and 0.28 eV), whose searches probably found different products. The other 2 weren't compared. RPBE has no dispersion term, so can put a state that dispersion binds, as it does a large adsorbed molecule, far too high. The methods' agreement is therefore also counted without it."}], "members": [{"member": "(CH₃)", "r²SCAN+rVV10": -0.13, "CCSD(T) on a cluster": -0.11, "HSE06-D3(BJ)": -0.13, "rev-vdW-DF2": -0.13, "RPBE": 0.03, "ωB97M-V on a cluster": -0.11}, {"member": "(NH₂)", "r²SCAN+rVV10": -0.28, "CCSD(T) on a cluster": -0.25, "HSE06-D3(BJ)": -0.29, "rev-vdW-DF2": -0.27, "RPBE": -0.08, "ωB97M-V on a cluster": -0.25}, {"member": "(OCH₃)", "r²SCAN+rVV10": -0.29, "CCSD(T) on a cluster": -0.24, "HSE06-D3(BJ)": -0.27, "rev-vdW-DF2": -0.27, "RPBE": -0.03, "ωB97M-V on a cluster": -0.25}, {"member": "(OH)", "r²SCAN+rVV10": -0.46, "CCSD(T) on a cluster": -0.39, "HSE06-D3(BJ)": -0.44, "rev-vdW-DF2": -0.44, "RPBE": -0.16, "ωB97M-V on a cluster": -0.4}, {"member": "Br", "r²SCAN+rVV10": -0.18, "HSE06-D3(BJ)": -0.17, "rev-vdW-DF2": -0.17, "RPBE": 0.02}, {"member": "Cl", "r²SCAN+rVV10": -0.16, "CCSD(T) on a cluster": -0.14, "HSE06-D3(BJ)": -0.15, "rev-vdW-DF2": -0.15, "RPBE": 0.02, "ωB97M-V on a cluster": -0.15}], "agreement": {"margin": 0.03, "all methods but CCSD(T) on a cluster and RPBE and ωB97M-V on a cluster": {"on_each_member's_sign": {"agree": 6, "disagree": 0}, "on_each_pair's_order": {"agree": 12, "disagree": 0, "too_close_to_tell": 3}}, "all methods": {"on_each_member's_sign": {"agree": 2, "disagree": 0, "too_close_to_tell": 4}, "on_each_pair's_order": {"agree": 11, "disagree": 0, "too_close_to_tell": 4}}, "HSE06-D3(BJ) against r²SCAN+rVV10": {"on_each_member's_sign": {"agree": 6, "disagree": 0}, "on_each_pair's_order": {"agree": 12, "disagree": 0, "too_close_to_tell": 3}, "mean_difference": 0.00833, "mean_absolute_difference_as_percent_of_the_mean_size": 4.7, "mean_absolute_difference_in_changes_between_members_as_percent_of_their_mean_size": 9.8}, "rev-vdW-DF2 against r²SCAN+rVV10": {"on_each_member's_sign": {"agree": 6, "disagree": 0}, "on_each_pair's_order": {"agree": 12, "disagree": 0, "too_close_to_tell": 3}, "mean_difference": 0.0117, "mean_absolute_difference_as_percent_of_the_mean_size": 4.7, "mean_absolute_difference_in_changes_between_members_as_percent_of_their_mean_size": 6.1}, "RPBE against r²SCAN+rVV10": {"on_each_member's_sign": {"agree": 2, "disagree": 0, "too_close_to_tell": 4}, "on_each_pair's_order": {"agree": 11, "disagree": 0, "too_close_to_tell": 4}, "mean_difference": 0.217, "mean_absolute_difference_as_percent_of_the_mean_size": 86.7, "mean_absolute_difference_in_changes_between_members_as_percent_of_their_mean_size": 43.9}, "CCSD(T) on a cluster against r²SCAN+rVV10": {"on_each_member's_sign": {"agree": 5, "disagree": 0}, "on_each_pair's_order": {"agree": 8, "disagree": 0, "too_close_to_tell": 2}, "mean_difference": 0.038, "mean_absolute_difference_as_percent_of_the_mean_size": 14.4, "mean_absolute_difference_in_changes_between_members_as_percent_of_their_mean_size": 16.5}, "ωB97M-V on a cluster against r²SCAN+rVV10": {"on_each_member's_sign": {"agree": 5, "disagree": 0}, "on_each_pair's_order": {"agree": 8, "disagree": 0, "too_close_to_tell": 2}, "mean_difference": 0.032, "mean_absolute_difference_as_percent_of_the_mean_size": 12.1, "mean_absolute_difference_in_changes_between_members_as_percent_of_their_mean_size": 15.2}}}, {"quantity": "the reaction energy, in eV", "methods_and_checks": [{"for": ["(CH₃)", "(NH₂)", "(OCH₃)", "(OH)", "Cl"], "about": "Plane-wave PAW DFT on slabs in VASP 6.6.1, with no zero-point terms. A learned potential proposed the structures, r²SCAN+rVV10 converged them, and any other method is a single point on those. Where 17 saddles from the same search were set against experiments, mostly for small molecules on silicon and metals, r²SCAN+rVV10's energy from the gas was off by 0.38 eV on average (70% of their mean size), and too low in 16. Against seven measured activation energies of eliminations from silanes, halodisilanes and germanes in the gas, r²SCAN+rVV10 with zero-point terms was off by 0.18 eV on average (8%), and missed our mark on the changes between like reactions (0.28 eV off, or about 100% of their mean size). On those molecules ωB97M-V (7%) and CCSD(T) (5%) met our marks. The highest step of one atom's removal didn't predict the measured activation energies of eight whole etches of Si and SiO₂, and missed our mark. Three of those, all by halogens or their atoms, had a stage for which no path to a stable product was found, and the other five were off by 0.8 eV on average (about 80%). These checks, and any counts of repeated searches, are from calculations in our DFT code, another code. The quickest 26 of 28 steps that were searched afresh in both codes had the same sort of outcome, though in one a search found only a part of the path. Their r²SCAN+rVV10 barriers and other energies differed by a mean 0.018 eV (under 2%), and by at most 0.05 eV but for two reaction energies (0.13 and 0.28 eV), whose searches probably found different products. The other 2 weren't compared. RPBE has no dispersion term, so can put a state that dispersion binds, as it does a large adsorbed molecule, far too high. The methods' agreement is therefore also counted without it. A value “on a cluster” is a hybrid's on the slab, corrected to the named method on a cluster that is cut from it, and so isn't independent of that hybrid's."}, {"for": ["Br"], "about": "Plane-wave PAW DFT on slabs in VASP 6.6.1, with no zero-point terms. A learned potential proposed the structures, r²SCAN+rVV10 converged them, and any other method is a single point on those. Where 17 saddles from the same search were set against experiments, mostly for small molecules on silicon and metals, r²SCAN+rVV10's energy from the gas was off by 0.38 eV on average (70% of their mean size), and too low in 16. Against seven measured activation energies of eliminations from silanes, halodisilanes and germanes in the gas, r²SCAN+rVV10 with zero-point terms was off by 0.18 eV on average (8%), and missed our mark on the changes between like reactions (0.28 eV off, or about 100% of their mean size). On those molecules ωB97M-V (7%) and CCSD(T) (5%) met our marks. The highest step of one atom's removal didn't predict the measured activation energies of eight whole etches of Si and SiO₂, and missed our mark. Three of those, all by halogens or their atoms, had a stage for which no path to a stable product was found, and the other five were off by 0.8 eV on average (about 80%). These checks, and any counts of repeated searches, are from calculations in our DFT code, another code. The quickest 26 of 28 steps that were searched afresh in both codes had the same sort of outcome, though in one a search found only a part of the path. Their r²SCAN+rVV10 barriers and other energies differed by a mean 0.018 eV (under 2%), and by at most 0.05 eV but for two reaction energies (0.13 and 0.28 eV), whose searches probably found different products. The other 2 weren't compared. RPBE has no dispersion term, so can put a state that dispersion binds, as it does a large adsorbed molecule, far too high. The methods' agreement is therefore also counted without it."}], "members": [{"member": "(CH₃)", "r²SCAN+rVV10": 0.24, "CCSD(T) on a cluster": 0.32, "HSE06-D3(BJ)": 0.41, "rev-vdW-DF2": 0.3, "RPBE": 0.86, "ωB97M-V on a cluster": 0.19}, {"member": "(NH₂)", "r²SCAN+rVV10": -0.02, "CCSD(T) on a cluster": 0.04, "HSE06-D3(BJ)": 0.14, "rev-vdW-DF2": 0.06, "RPBE": 0.61, "ωB97M-V on a cluster": -0.07}, {"member": "(OCH₃)", "note": "It's to the lowest product found. The path's own is -0.09 eV in r²SCAN+rVV10. ", "r²SCAN+rVV10": -0.16, "HSE06-D3(BJ)": 0.02, "rev-vdW-DF2": -0.07, "RPBE": 0.47}, {"member": "(OH)", "r²SCAN+rVV10": -0.19, "CCSD(T) on a cluster": -0.12, "HSE06-D3(BJ)": -0.03, "rev-vdW-DF2": -0.1, "RPBE": 0.46, "ωB97M-V on a cluster": -0.23}, {"member": "Br", "r²SCAN+rVV10": 0.15, "HSE06-D3(BJ)": 0.31, "rev-vdW-DF2": 0.2, "RPBE": 0.75}, {"member": "Cl", "r²SCAN+rVV10": 0.06, "CCSD(T) on a cluster": 0.15, "HSE06-D3(BJ)": 0.22, "rev-vdW-DF2": 0.12, "RPBE": 0.68, "ωB97M-V on a cluster": 0.03}], "agreement": {"margin": 0.03, "all methods but CCSD(T) on a cluster and RPBE and ωB97M-V on a cluster": {"on_each_member's_sign": {"agree": 3, "disagree": 0, "too_close_to_tell": 3}, "on_each_pair's_order": {"agree": 14, "disagree": 0, "too_close_to_tell": 1}}, "all methods": {"on_each_member's_sign": {"agree": 2, "disagree": 3, "too_close_to_tell": 1}, "on_each_pair's_order": {"agree": 14, "disagree": 0, "too_close_to_tell": 1}}, "HSE06-D3(BJ) against r²SCAN+rVV10": {"on_each_member's_sign": {"agree": 3, "disagree": 0, "too_close_to_tell": 3}, "on_each_pair's_order": {"agree": 14, "disagree": 0, "too_close_to_tell": 1}, "mean_difference": 0.165, "mean_absolute_difference_as_percent_of_the_mean_size": 120.7, "mean_absolute_difference_in_changes_between_members_as_percent_of_their_mean_size": 4.1}, "rev-vdW-DF2 against r²SCAN+rVV10": {"on_each_member's_sign": {"agree": 5, "disagree": 0, "too_close_to_tell": 1}, "on_each_pair's_order": {"agree": 14, "disagree": 0, "too_close_to_tell": 1}, "mean_difference": 0.0717, "mean_absolute_difference_as_percent_of_the_mean_size": 52.4, "mean_absolute_difference_in_changes_between_members_as_percent_of_their_mean_size": 9.8}, "RPBE against r²SCAN+rVV10": {"on_each_member's_sign": {"agree": 3, "disagree": 2, "too_close_to_tell": 1}, "on_each_pair's_order": {"agree": 14, "disagree": 0, "too_close_to_tell": 1}, "mean_difference": 0.625, "mean_absolute_difference_as_percent_of_the_mean_size": 457.3, "mean_absolute_difference_in_changes_between_members_as_percent_of_their_mean_size": 9.2}, "CCSD(T) on a cluster against r²SCAN+rVV10": {"on_each_member's_sign": {"agree": 3, "disagree": 0, "too_close_to_tell": 1}, "on_each_pair's_order": {"agree": 6, "disagree": 0}, "mean_difference": 0.075, "mean_absolute_difference_as_percent_of_the_mean_size": 58.8, "mean_absolute_difference_in_changes_between_members_as_percent_of_their_mean_size": 7.3}, "ωB97M-V on a cluster against r²SCAN+rVV10": {"on_each_member's_sign": {"agree": 2, "disagree": 0, "too_close_to_tell": 2}, "on_each_pair's_order": {"agree": 6, "disagree": 0}, "mean_difference": -0.0425, "mean_absolute_difference_as_percent_of_the_mean_size": 33.3, "mean_absolute_difference_in_changes_between_members_as_percent_of_their_mean_size": 5.1}}}]}